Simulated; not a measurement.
{"reaction": "Ca(OEt)2 → Ca(OEt) + OEt", "what": "Loss of OEt from diethoxocalcium as a radical, in the gas", "ligands": {"OEt": "ethoxo"}, "about": "Each species is calculated as one uncharged molecule in vacuum, in its lowest form found, whatever its form in a real solid, liquid or vapour. Molecules are chosen to fill series, and some have never been made.", "series": ["Loss of OEt from M(OEt)2 as a radical, in the gas", "Loss of X from CaX2 as a radical, in the gas"], "method": {"program": "The DFT code, in Gaussian basis sets, with all electrons and scalar relativity (X2C).", "structures": "Shapes, conformers and spins were searched with the learned potential OrbMol-v2. The lowest few of each spin were then relaxed in PBE0-D3(BJ), which also gave the harmonic vibrations. That used x2c-TZVPPall on C and H, and the energies' basis on other atoms.", "energies": "Single points on those structures, each with a search for lower electronic states, in x2c-TZVPPall (quadruple zeta from K on) with added diffuse functions, and with no counterpoise correction. Open shells are unrestricted, and so is a singlet where that lowers it. Each species has the spin that is lowest in ωB97M-V, which is the main method. ωB97M(2) is a double hybrid.", "CCSD(T)": "On restricted Hartree–Fock orbitals, in x2c-TZVPPall, plus MP2's change on going to x2c-QZVPPall with added diffuse functions. Hf to Hg instead have cc-pwCVTZ-PP and cc-pwCVQZ-PP, with core potentials. The valence is correlated, with any shells just under it, and the rest is frozen. It isn't extrapolated to a complete basis.", "thermal_terms": "An ideal gas at 1 bar, of rigid rotors with PBE0-D3(BJ)'s unscaled harmonic vibrations. The entropy of modes under about 100 cm⁻¹ is damped by Grimme's formula. Only one conformer counts, so entropies and free energies of floppy molecules are rough. All the methods share these terms, and the spin–orbit shift.", "charges_and_bond_orders": "Intrinsic charges and spin populations come from the DFT code's own form of intrinsic atomic orbitals, and bond orders are Wiberg–Mayer indices in similar orbitals.", "spin_orbit_coupling": "Only degenerate radicals' first-order lowering is counted, from their PBE0 orbitals, or for a free atom from the DFT code's built-in PBE atom."}, "check_against_measurements": "This reaction counts as unchecked, as the check had too few cases like it. On 36 measured main-group bond enthalpies (nearly all to H, halogens or alkyls, and none of them to Ga or In), ωB97M-V is off by a mean of 10 kJ/mol (3.1%), and passes the marks that were set beforehand.", "check_of_the_search": "Of 139 random reactions that were searched again, with 2.5 times the effort and other random starts, 0 of 263 species and 2 of 32 saddles came out over 4 kJ/mol lower. The largest fall in a barrier was 41 kJ/mol (13%). The reaction enthalpies moved by a mean of 0.1 kJ/mol (0.04%). That leaves out 1 whose repeat hadn't ended.", "products_less_reactants": {"enthalpy_at_298_K_kJ_per_mol": {"ωB97M-V": 399.9, "PBE0-D3(BJ)": 372.7, "r²SCAN-D4": 378.4, "ωB97M(2)": 390.3, "CCSD(T)": 406.8}, "agreement": "The 5 values agree on its sign. They span 34 kJ/mol, or 9% of ωB97M-V's.", "its_parts_kJ_per_mol": {"ωB97M-V electronic energy": 411.5, "spin–orbit shift": 0.0, "PBE0-D3(BJ) zero-point energy": -11.8, "heating to 298 K": 0.1}, "PBE0-D3(BJ)_entropy_at_298_K_J_per_mol_K": 154, "ωB97M-V_Gibbs_energy_at_1_bar_kJ_per_mol": {"298 K": 354, "500 K": 320, "700 K": 286}, "D3(BJ)_dispersion's_part_of_PBE0's_value_kJ_per_mol": 1.8}, "the_broken_bond_in_PBE0-D3(BJ)": {"ligand": "OEt", "distances_Å": {"Ca–O": 2.025}, "bond_order": 0.35, "relaxed_force_constant_N_per_m": 236, "ligand's_intrinsic_charge_e": -0.95, "ligand's_Bader_charge_e": -0.82, "electronic_energy_to_part_the_unrelaxed_fragments_kJ_per_mol": 392, "their_relaxation_afterwards_kJ_per_mol": {"the rest": -3, "the ligand": -6}}, "ceilings_on_the_rate": {"method": "A rough ceiling, as no path was searched: the equilibrium constant, times the rate at which the two products would rejoin if every collision of hard spheres 5 Å across did so, and at most kT/h. A barrier to rejoining, a change of spin or the need to line up makes the real rate lower, perhaps by powers of ten. It's the forward rate alone, in the high-pressure limit, so a small molecule at a reactor's pressure can be far slower, and a surface far faster. The rates aren't checked against measurements, and an error of 10 kJ/mol changes one 8-fold at 300 °C. The methods share their entropies, whose error can be tenfold too, and isn't in the spread.", "200 °C": {"log10_of_the_rate_per_s": {"ωB97M-V": -26.0, "PBE0-D3(BJ)": -23.0, "r²SCAN-D4": -23.6, "ωB97M(2)": -24.9, "CCSD(T)": -26.7}, "spread_across_methods_in_powers_of_ten": 3.8, "in_ωB97M-V": {"set_by": "the products' parting", "ΔH_kJ_per_mol": 399, "log10_of_the_prefactor_of_exp(−ΔH/RT)_per_s": 18.0}}, "300 °C": {"log10_of_the_rate_per_s": {"ωB97M-V": -18.2, "PBE0-D3(BJ)": -15.7, "r²SCAN-D4": -16.2, "ωB97M(2)": -17.3, "CCSD(T)": -18.8}, "spread_across_methods_in_powers_of_ten": 3.1, "in_ωB97M-V": {"set_by": "the products' parting", "ΔH_kJ_per_mol": 398, "log10_of_the_prefactor_of_exp(−ΔH/RT)_per_s": 18.0}}, "400 °C": {"log10_of_the_rate_per_s": {"ωB97M-V": -12.8, "PBE0-D3(BJ)": -10.6, "r²SCAN-D4": -11.1, "ωB97M(2)": -12.0, "CCSD(T)": -13.3}, "spread_across_methods_in_powers_of_ten": 2.6, "in_ωB97M-V": {"set_by": "the products' parting", "ΔH_kJ_per_mol": 396, "log10_of_the_prefactor_of_exp(−ΔH/RT)_per_s": 18.0}}}, "species": [{"species": "Ca(OEt)2", "name": "diethoxocalcium", "formula": "C4H10CaO2", "spin": "singlet", "starts_relaxed": {"by the learned potential": 32, "by DFT, until clearly higher": 3}, "in_PBE0-D3(BJ)": {"bonds_to_the_centre": [{"ligand": "OEt", "count": 2, "distances_Å": {"Ca–O": 2.025}, "bond_order": 0.35, "relaxed_force_constant_N_per_m": 236, "ligand's_intrinsic_charge_e": -0.95}], "angles_degrees": {"O–Ca–O": [176]}, "centre's_charge_e": {"intrinsic": 1.9, "Bader": 1.63}, "dipole_moment_D": 0.28, "highest_filled_level_eV": -6.49, "orbital_gap_eV": 5.22, "zero_point_energy_kJ_per_mol": 362.8, "entropy_at_298_K_J_per_mol_K": 443, "strongest_harmonic_infrared_bands_[cm⁻¹,km/mol]": [[540, 260], [1203, 819], [2941, 295], [2957, 131], [3109, 191]], "atoms_Å": "Ca 0.000 0.000 0.000; C -2.926 -2.074 2.187; C -3.016 -1.313 0.875; O -1.801 -0.781 0.494; H -3.896 -2.488 2.475; H -2.214 -2.898 2.101; H -2.585 -1.413 2.988; H -3.403 -1.996 0.100; H -3.774 -0.520 0.981; C 3.498 1.026 -2.100; C 2.927 1.546 -0.792; O 1.744 0.924 -0.453; H 2.789 1.188 -2.916; H 3.695 -0.047 -2.030; H 4.434 1.530 -2.355; H 2.784 2.636 -0.881; H 3.682 1.407 -0.001"}}, {"species": "Ca(OEt)", "name": "ethoxocalcium", "formula": "C2H5CaO", "spin": "doublet", "⟨S²⟩_in_ωB97M-V": 0.75, "starts_relaxed": {"by the learned potential": 24, "by DFT, until clearly higher": 1}, "in_PBE0-D3(BJ)": {"bonds_to_the_centre": [{"ligand": "OEt", "count": 1, "distances_Å": {"Ca–O": 1.958}, "bond_order": 0.4, "relaxed_force_constant_N_per_m": 283, "ligand's_intrinsic_charge_e": -0.98}], "centre's_charge_e": {"intrinsic": 0.98, "Bader": 0.79}, "centre's_intrinsic_spin_population": 0.97, "dipole_moment_D": 1.06, "highest_filled_level_eV": -3.92, "orbital_gap_eV": 2.29, "zero_point_energy_kJ_per_mol": 181.9, "entropy_at_298_K_J_per_mol_K": 318, "strongest_harmonic_infrared_bands_[cm⁻¹,km/mol]": [[530, 44], [1211, 386], [1401, 50], [2964, 121], [3115, 79]], "atoms_Å": "Ca 0.000 0.000 0.000; C -3.947 1.211 -0.273; C -2.696 1.971 0.128; O -1.567 1.172 0.083; H -4.109 0.363 0.396; H -4.829 1.855 -0.232; H -3.849 0.826 -1.291; H -2.576 2.839 -0.538; H -2.835 2.379 1.140"}}, {"species": "OEt", "name": "ethoxyl radical", "formula": "C2H5O", "smiles": "CC[O]", "spin": "doublet", "⟨S²⟩_in_ωB97M-V": 0.754}], "run_times": ["search over shapes, conformers and spins, with the learned potential OrbMol-v2, 3 runs (8 to 17 atoms): 19 to 81 s each on 4 vCPUs (AMD EPYC).", "PBE0-D3(BJ) relaxations and vibrations, in the DFT code (17 atoms): 148 s on 8 vCPUs (AMD EPYC).", "single points in four functionals, with PBE0's charges and bond orders, in the DFT code (17 atoms): 90 s on 8 vCPUs (AMD EPYC).", "PBE0-D3(BJ) relaxations and vibrations, in the DFT code, 2 runs (8 to 9 atoms): 45 to 113 s each on 4 vCPUs (AMD EPYC).", "single points in four functionals, with PBE0's charges and bond orders, in the DFT code, 2 runs (8 to 9 atoms): 31 to 87 s each on 4 vCPUs (AMD EPYC).", "CCSD(T) in a triple-zeta basis, and MP2 in a quadruple-zeta one, in the DFT code (17 atoms): 213 s on 16 vCPUs (AMD EPYC).", "CCSD(T) in a triple-zeta basis, and MP2 in a quadruple-zeta one, in the DFT code, 2 runs (8 to 9 atoms): 27 to 85 s each on 8 vCPUs (AMD EPYC).", "PBE0-D3(BJ) single points of the two unrelaxed fragments, in the DFT code (9 atoms): 13 s on 4 vCPUs (AMD EPYC)."]}